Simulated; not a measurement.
{"formula": "Ta4CoSi", "space_group": "I422", "property": "relaxed structure and formation energy", "method": {"name": "r²SCAN", "program": "our DFT code", "known_error": "On magnetic metals in our tests, it missed measured formation enthalpies by 0.08 eV per atom and volumes by 2% on average. Its competing phases and elements may have used one too. Put on one zero, their energies agreed within 0.13 meV per atom in nine of ten, but about one magnetic run in fifty ended in another state."}, "notes": ["A learned potential took the relaxation's first steps, and DFT finished it. No distortion of lower symmetry was looked for, except any that an order of spins or orbitals brings, so the crystal may be unstable against one.", "The values with spin–orbit coupling rest on a further run, with no atom moved and the spins started along c. All the others leave it out. In our tests on six compounds, our DFT code and VASP differed by 0.01 eV per atom on average in the coupling's effect on the formation energy.", "The hull is built from a list of measured and predicted phases of these elements, in the same method. Most of those were relaxed by a learned potential and then loosely by DFT, which in a few left the potential's cell as it was.", "In our tests the cohesive energies of 22 transition metals missed by 0.4 eV per atom on average, and a compound carries its elements' errors in proportion.", "The states at the Fermi level are averaged over about 0.1 eV.", "The formation energy is relative to bcc Ta, ferromagnetic fcc Co (lower in r²SCAN than its usual form) and diamond Si.", "r²SCAN puts the magnetic metals Cr, Fe and Co too low in energy beside many of their compounds, so one that has been made can seem unstable, most of all where that element is among its competing phases. In our tests, the formation energies of CoSb, Co₂P, Zr₂Co, HfCo₂, FeGe, FeSi and Cr₃Si lay about 0.1 to 0.2 eV per atom above measured ones, but those of Pt's alloys with Cr or Fe (CrPt₃, FePt, FePt₃ and Fe₃Pt) lay about as far below."], "caution": "Some of these results are doubtful; see the notes after them.", "values": {"formation_energy_eV_per_atom": -0.432, "energy_above_hull_meV_per_atom": 0, "cohesive_energy_eV_per_atom": 7.3, "band_gap_eV": 0.0, "states_at_fermi_level_per_eV_per_atom": 0.77, "unenhanced_sommerfeld_coefficient_mJ_per_K2_per_mol_of_atoms": 1.83, "density_g_per_cm3": 14.29, "volume_Å3_per_atom": 15.7, "magnetic_order": "antiferromagnetic", "kind_of_order_is_decided_in_this_method": true, "net_moment_μB_per_formula_unit": 0.0, "formation_energy_with_spin_orbit_eV_per_atom": -0.444, "band_gap_with_spin_orbit_eV": 0.0, "states_at_fermi_level_with_spin_orbit_per_eV_per_atom": 0.8, "dimensions_of_bonding": 3, "is_polar": false, "nearest_neighbours_Å": {"Co–Si": 2.49, "Ta–Co": 2.62}, "neighbours": {"Ta": "2 Co at 2.62 Å, 2 Si at 2.62 Å and 11 Ta at 2.79 to 3.27 Å", "Co": "2 Si at 2.49 Å and 8 Ta at 2.62 Å", "Si": "2 Co at 2.49 Å and 8 Ta at 2.62 Å"}, "lowest_mixture_of_other_formulas": [{"formula": "Ta2Co", "space_group": "I4/mcm", "share_of_atoms": 0.5, "formation_energy_eV_per_atom": -0.18, "structure_is_from": "the Materials Project"}, {"formula": "Ta2Si", "space_group": "I4/mcm", "share_of_atoms": 0.5, "formation_energy_eV_per_atom": -0.611, "structure_is_from": "the Materials Project"}], "energy_above_that_mixture_meV_per_atom": -36}, "structure": {"cell": {"a": 6.154, "c": 4.973}, "sites": [["Ta", "8j", 0.1605, 0.6605, 0.25], ["Co", "2a", 0, 0, 0], ["Si", "2b", 0, 0, 0.5]], "relaxed_in": "r²SCAN", "before_relaxation": {"source": "a calculated one from the Open Quantum Materials Database", "space_group": "I422", "cell": {"a": 6.181, "c": 4.995}, "sites": [["Ta", "8j", 0.1601, 0.6601, 0.25], ["Co", "2a", 0, 0, 0], ["Si", "2b", 0, 0, 0.5]]}}, "notes_on_the_results": {"notes": ["Another structure of this formula, one built by analogy in space group P4/mcc, lies 25 meV per atom above the crystal.", "The relaxed crystal is itself among the listed phases, one from OQMD.", "DFT often gives a metal weak moments that the real one lacks, so this one's may not be real."]}, "run_times": {"relaxation_and_ground_state": ["The learned potential PET-OMat, first guess at the structure, which DFT may not use (6 atoms): 9 s on 4 vCPUs (AMD EPYC).", "Our DFT code, r²SCAN single point, 13 runs: from 7 s (6 atoms, 320 k-points, light settings) to 41 s (12 atoms, 160 k-points, spin-polarised, light settings) on 4 vCPUs (AMD EPYC), summing to 4.0 min.", "Our DFT code, r²SCAN single point, 2 runs (12 atoms, spin-polarised): 17 s (180 k-points, light settings) and 27 s (500 k-points) on 16 vCPUs (AMD EPYC).", "Our DFT code, r²SCAN relaxation, 2 runs (6 atoms): 13 s (360 k-points, 4 steps) and 23 s (8×8×8 k-mesh, 6 steps) on 4 vCPUs (AMD EPYC).", "Our DFT code, r²SCAN single point with band energies (12 atoms, 500 k-points, bands at 138 k-points, spin-polarised): 49 s on 16 vCPUs (AMD EPYC).", "Our DFT code, r²SCAN single point with density of states (12 atoms, 108 k-points, 864-point k-mesh for the density of states, spin-polarised): 20 s on 16 vCPUs (AMD EPYC).", "Our DFT code, r²SCAN+SOC single point with density of states (12 atoms, 108 k-points, 864-point k-mesh for the density of states): 1.8 min on 16 vCPUs (AMD EPYC).", "Together these used 78 vCPU-minutes."]}}